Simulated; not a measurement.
{"formula": "CuGaCr4Te8", "space_group": "F-43m", "property": "magnetic ground state among collinear orders", "method": {"name": "r²SCAN+rVV10", "program": "dft", "known_error": "On metals of V to Ni other than oxides and halides in our tests, it told rightly whether a magnet has a net moment or is an antiferromagnet in 82 of 96, made strong magnets' net moments 14% too large on average, and gave moments to 13 of 22 that have no magnetic order. Its competing phases and elements may have used any of our builds. Put on one zero, their energies agreed within 0.13 meV per atom in nine of ten, but about one magnetic run in fifty ended in another state."}, "notes": ["The moments are spins alone, and a site's is that within a sphere whose radius is about 0.4 of its atom's shortest bond.", "A label such as Te1 counts that element's sites, in the structure's order.", "The values with spin–orbit coupling rest on a further run, with no atom moved and the spins started along c. All the others leave it out.", "The polarisation is averaged over about 0.1 eV.", "Moments that are too large can reverse the polarisation's sign, as they do in iron.", "In our tests, without rVV10, r²SCAN made most magnetic metals' net moments too large, a few by over half. A weak moment can be several times too large, and even a large one may not be real."], "caution": "Some of these results are doubtful; see the notes after them.", "values": {"magnetic_order": "ferromagnetic", "kind_of_order_is_decided_in_this_method": false, "net_moment_μB_per_formula_unit": 11.9, "magnetisation_T": 0.38, "site_moments_μB": {"Cu": -0.1, "Cr": 3.11, "Te1": -0.09, "Te2": -0.14}, "spin_polarisation_at_fermi_level_percent": 32, "with_spin_orbit": {"sizes_of_spin_moments_μB": {"Cr": 3.11}, "net_spin_moment_μB_per_formula_unit": 11.87}, "without_it_on_the_same_k_points": {"sizes_of_spin_moments_μB": {"Cr": 3.11}, "net_spin_moment_μB_per_formula_unit": 11.91}, "list_of_orders": [{"order": "parallel spins", "energy_meV_per_magnetic_atom": 0}, {"order": "spins opposed in none of the Cr–Cr pairs at 3.88 Å and 2/3 at 4.11 Å", "energy_meV_per_magnetic_atom": 2.1}, {"order": "spins opposed in half of the Cr–Cr pairs at 3.88 Å and none at 4.11 Å", "energy_meV_per_magnetic_atom": 23}, {"order": "spins opposed in 2/3 of the Cr–Cr pairs at 3.88 Å and none at 4.11 Å", "energy_meV_per_magnetic_atom": 35}]}, "structure": {"cell": {"a": 11.297}, "sites": [["Cu", "4a", 0, 0, 0], ["Ga", "4c", 0.25, 0.25, 0.25], ["Cr", "16e", 0.6287, 0.6287, 0.6287], ["Te", "16e", 0.3849, 0.3849, 0.3849], ["Te", "16e", 0.8681, 0.8681, 0.8681]], "relaxed_in": "r²SCAN+rVV10", "starting_structure": "a calculated one, made by putting other elements into a structure from the Materials Project or the Crystallography Open Database and relaxing it with the learned potential PET-OMat"}, "ground_state": {"method": "r²SCAN+rVV10", "program": "dft", "energy_above_hull_meV_per_atom": 0}, "notes_on_the_results": {"notes": ["By their coarse meshes of k-points, the list's energies can be several meV off.", "The magnetic order is undecided, since the lowest states are too close to rank with confidence. One of them has opposed spins and no net moment, and the values are for another.", "This is the lowest state found from seven collinear starts. The list's distances and energies, per Cr, are from rougher runs with fewer k-points, on the structure relaxed from parallel spins. With the two compared states relaxed and with the full k-points, the best other state lies 1.7 meV per Cr higher. The list leaves out further states, from +48 up.", "It isn't a half-metal: the majority spin has a gap of 0.06 eV, but the Fermi level lies 0.07 eV below it.", "Spin–orbit coupling takes the ground state's density of states at the Fermi level from 0.08 to 0.11 per eV per atom."]}}